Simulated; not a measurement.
{"formula": "CaMn2As2", "space_group": "P-3m1", "property": "vacancy", "of": {"defect": "As vacancy", "charge": 0}, "method": {"name": "r²SCAN supercell, relaxed in a fixed cell", "program": "dft", "known_error": "In 25 pure metals the vacancy's energy was 0.3 eV from the measured one on average and up to 1.1 eV off, and five vacancies other than O's in compounds with a gap were 0.2 to 1.1 eV too low; no alloy or metallic compound was checked, and of magnetic compounds only two oxides, whose O vacancies were 0.3 and 0.9 eV too high."}, "notes": ["It is in an antiferromagnetic supercell of 60 atoms that repeats every 11.0 Å.", "In the compound the chemical potential of As is at most its element's, and wherever it is lower, the vacancy costs less by as much.", "This functional tends to spread electrons that may really be localised, with a distortion and a deep level, and no starting structure was made to localise a single one.", "Only the neutral defect was calculated, though in a crystal with a gap a charged one may cost less.", "The remaining notes are on the crystal's structure and ground state.", "A non-collinear magnetic order, of which none was calculated, may be lower.", "r²SCAN can choose the wrong magnetic order, or give one to a crystal that really has none."], "caution": "The crystal's structure or ground state is in some doubt; see the notes after the results.", "structure": {"cell": {"a": 4.225, "c": 6.968}, "sites": [["Ca", "1a", 0, 0, 0], ["Mn", "2d", "1/3", "2/3", 0.3797], ["As", "2d", "1/3", "2/3", 0.7414]], "relaxed_in": "r²SCAN", "starting_structure": "a calculated one from the Materials Project"}, "values": {"formation_energy_with_its_atom_put_in_its_element_eV": 4.06, "the_same_with_no_atom_moved_eV": 4.25, "element_as": "black As (space group Cmce, not its usual form)", "change_of_net_moment_muB": null}, "ground_state": {"method": "r²SCAN", "program": "dft", "energy_above_hull_meV_per_atom": 0, "magnetic_order": "antiferromagnetic"}, "notes_on_the_results": {"notes": ["Relaxing moves the nearest atoms: 4 Mn by 0.05 to 0.30 Å inwards.", "It has a net moment of 0.53 μB. This cell's electrons don't divide between the spins in whole numbers, as a lone defect's would, so its moment is unsure. The crystal's gap in r²SCAN is 0.39 eV, and the vacancy leaves 1.0 electrons in the conduction band or near it. Electrons or holes crowd the band of so small a cell, and an estimate of that, 0.07 eV, has been taken off the energy. Even so, the vacancy's energy can lie 0.5 eV from a lone one's.", "A learned potential (PET-OMat) gave DFT its first guess, and found no other low minimum by pushing the atoms around this vacancy.", "The remaining notes are on the crystal's structure and ground state.", "Learned potentials relaxed some other structures of this formula and put them higher, and DFT didn't calculate them, so one may still be lower.", "In rougher runs, whose k-points may differ, another magnetic order lies only 0.3 meV per Mn above the one that is given, and has a gap in r²SCAN that is about 0.6 eV wider.", "Without a U, the gap in r²SCAN of a compound with moments on an open d shell can be several times too narrow."]}, "run_times": {"this_property": ["The learned potential PET-OMat, relaxations of a supercell with a vacancy (59 atoms, 1 defect position): 47 s on 16 vCPUs (AMD EPYC).", "r²SCAN relaxation in a fixed cell, 2 runs (3×3×3 k-mesh, spin-polarised, 4 steps): 98 s (59 atoms) and 2.8 min (60 atoms) on 16 vCPUs (AMD EPYC).", "r²SCAN single point, 3 runs (59 atoms, spin-polarised): from 71 s (32 k-points) to 81 s (3×3×3 k-mesh) on 16 vCPUs (AMD EPYC), summing to 3.8 min.", "r²SCAN single point, 2 runs (5 atoms, spin-polarised): 19 s (324 k-points) and 22 s (384 k-points) on 4 vCPUs (AMD EPYC).", "Together these used 2.5 vCPU-hours.", "Its runs, timed or not, include those on the perfect crystal, but not any shared ones behind its element's energy."]}}